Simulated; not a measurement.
{"formula": "Fe(SCN)2", "space_group": "C2/m", "property": "Bader charges", "method": {"name": "r²SCAN+rVV10, with Bader's analysis of the density", "program": "our DFT code", "known_error": "In our tests on over 100 crystals, our DFT code's and VASP's mean charges of an element differed by 0.01 e in the median, and by about 0.3 e at most, in perchlorates, where our DFT code's match a calculation with all the electrons."}, "notes": ["A Bader charge is not an oxidation state: in a salt it's usually smaller, and in an alloy it also counts how the atoms share the space.", "Our own script averages the atoms' charges, and gives any maximum of the density on a bond between two like atoms of a non-metal or metalloid to those atoms.", "The remaining notes are on the crystal's structure and ground state.", "Without a U, the gap in r²SCAN+rVV10 of a compound with moments on an open d shell can be several times too narrow.", "r²SCAN+rVV10 can choose the wrong magnetic order, or give one to a crystal that really has none."], "caution": "The crystal's structure or ground state is in some doubt; see the notes after the results.", "values": {"mean_charges_e": {"Fe": 1.32, "C": 0.6, "N": -1.42, "S": 0.15}, "mean_basin_volumes_Å3": {"Fe": 10.4, "C": 9.8, "N": 17.7, "S": 24.7}}, "structure": {"cell": {"a": 10.538, "b": 3.7, "c": 6.096, "beta": 104.9}, "sites": [["Fe", "2a", 0, 0, 0], ["C", "4i", 0.2387, 0, 0.7837], ["N", "4i", 0.1373, 0, 0.8283], ["S", "4i", 0.3826, 0, 0.7266]], "relaxed_in": "r²SCAN+rVV10", "starting_structure": "a measured one from the Crystallography Open Database"}, "ground_state": {"method": "r²SCAN+rVV10", "program": "our DFT code", "energy_above_hull_meV_per_atom": 365, "magnetic_order": "antiferromagnetic"}, "notes_on_the_results": {"notes": ["The remaining notes are on the crystal's structure and ground state.", "In its magnetic order, a distortion shifts atoms by up to 0.01 Å, which is averaged out in the structure that is given."]}, "run_times": {"this_property": ["Our DFT code, r²SCAN+rVV10 single point with Bader charges (14 atoms, 200 k-points, spin-polarised): 45 s on 16 vCPUs (AMD EPYC)."]}}